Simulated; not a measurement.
{"formula": "LuSAt", "space_group": "Pmmn", "property": "spin–orbit splittings at the band edges", "method": {"name": "r²SCAN with spin–orbit coupling", "program": "dft", "known_error": "In our tests on 11 semiconductors with no atom heavier than tellurium, r²SCAN's split-off energies were typically 5% under the measured ones (in Carrier and Wei, arXiv:cond-mat/0403409), while its gaps are usually too narrow, and its spin splittings have had only one test against measurement (Sakano et al., arXiv:1205.3005)."}, "notes": ["The bands, and so the gap, were made self-consistent with spin–orbit coupling, with no atom moved.", "The crystal has an inversion, which with time reversal keeps every level twofold, so no band's spins are split.", "The remaining notes are on the crystal's structure and ground state.", "Nearly all the compounds of At from which the hull is built are copies of like elements' compounds, so a missing competing phase is likelier than usual.", "Spin–orbit coupling, left out unless a result names it, is strong in At. In our r²SCAN tests it raised four astatides' formation energies by 0.2 eV per At atom, lowered KAtF₄'s by as much, and narrowed the astatides' gaps by up to 0.9 eV.", "The gap in r²SCAN+rVV10 is typically 20 to 30% too narrow, by our tests.", "With spin–orbit coupling a gap in r²SCAN+rVV10 is usually too narrow, so it needn't be nearer the real one than the gap without."], "caution": "Some of these results are doubtful; see the notes after them.", "values": {"r²SCAN_gap_without_the_coupling_eV": 2.51, "r²SCAN_gap_with_the_coupling_eV": 1.94, "valence_top_at": "Γ", "conduction_bottom_at": "Γ", "valence_spin_splitting_meV": 0, "valence_spin_splitting_coefficient_α_eV_Å": 0, "conduction_spin_splitting_meV": 0, "conduction_spin_splitting_coefficient_α_eV_Å": 0}, "structure": {"origin_choice": 2, "cell": {"a": 4.101, "b": 5.232, "c": 9.382}, "sites": [["Lu", "2a", 0.25, 0.25, 0.113], ["S", "2b", 0.25, 0.75, 0.0705], ["At", "2b", 0.25, 0.75, 0.6445]], "relaxed_in": "r²SCAN+rVV10", "starting_structure": "a guess, made by putting other elements into another crystal's structure, with its cell estimated from like compounds, by learned potentials and a fit to DFT's volumes"}, "ground_state": {"method": "r²SCAN+rVV10", "program": "dft", "energy_above_hull_meV_per_atom": 0, "magnetic_order": "none"}, "notes_on_the_results": {"notes": ["Without the coupling, the valence edge at Γ has three levels within 502 meV. With it, the second pair of levels there lies 456 meV lower than the first, and the third 837 meV lower. The closest fit to one threefold level has a split-off energy of 496 meV. That doesn't count as a value, since levels so far apart may be unrelated, and fit by chance.", "Without the coupling, the conduction edge isn't a threefold level that lies clear of the other bands, so it gets no split-off energy."]}, "run_times": {"this_property": ["r²SCAN single point, 2 runs (6 atoms): 5 s (48 k-points) and 27 s (210 k-points) on 4 vCPUs (Intel Xeon).", "r²SCAN single point with band energies, 4 runs (6 atoms, 48 k-points): from 7 s (bands at 15 k-points) to 16 s (bands at 86 k-points) on 4 vCPUs (Intel Xeon), summing to 40 s.", "r²SCAN+SOC single point with band energies (6 atoms, 48 k-points, with a search for the band edges over many further k-points): 2.4 min on 16 vCPUs (Intel Xeon).", "Together these used 44 vCPU-minutes."]}}